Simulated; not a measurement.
{"formula": "Sn2GeBr6", "space_group": "P-3m1", "property": "spin–orbit splittings at the band edges", "method": {"name": "r²SCAN with spin–orbit coupling", "program": "dft", "known_error": "In our tests on 11 semiconductors with no atom heavier than tellurium, r²SCAN's split-off energies were typically 5% under the measured ones (in Carrier and Wei, arXiv:cond-mat/0403409), while its gaps are usually too narrow, and its spin splittings have had only one test against measurement (Sakano et al., arXiv:1205.3005)."}, "notes": ["The bands, and so the gap, were made self-consistent with spin–orbit coupling, with no atom moved.", "The crystal has an inversion, which with time reversal keeps every level twofold, so no band's spins are split.", "The remaining notes are on the crystal's structure and ground state.", "The gap of a halide in r²SCAN+rVV10 is typically 25 to 35% too narrow, by our tests."], "structure": {"cell": {"a": 4.184, "c": 19.142}, "sites": [["Sn", "2d", "1/3", "2/3", 0.3293], ["Ge", "1a", 0, 0, 0], ["Br", "2c", 0, 0, 0.2383], ["Br", "2d", "1/3", "2/3", 0.079], ["Br", "2d", "1/3", "2/3", 0.5797]], "relaxed_in": "r²SCAN+rVV10", "starting_structure": "a calculated one from the Open Quantum Materials Database"}, "values": {"r²SCAN_gap_without_the_coupling_eV": 1.95, "r²SCAN_gap_with_the_coupling_eV": 1.92, "valence_top_at": "A", "conduction_bottom_at": "A", "valence_spin_splitting_meV": 0, "valence_spin_splitting_coefficient_α_eV_Å": 0, "conduction_spin_splitting_meV": 0, "conduction_spin_splitting_coefficient_α_eV_Å": 0}, "ground_state": {"method": "r²SCAN+rVV10", "program": "dft", "energy_above_hull_meV_per_atom": 51, "magnetic_order": "none"}, "notes_on_the_results": {"notes": ["Without the coupling, neither edge is a threefold level that lies clear of the other bands, so no split-off energy is given."]}, "run_times": {"this_property": ["r²SCAN single point, 2 runs (9 atoms): 6 s (36 k-points) and 12 s (162 k-points) on 4 vCPUs (Intel Xeon).", "r²SCAN single point with band energies, 2 runs (9 atoms, 36 k-points): 10 s (bands at 19 k-points) and 27 s (bands at 50 k-points) on 4 vCPUs (Intel Xeon).", "r²SCAN+SOC single point with band energies (9 atoms, 36 k-points, with a search for the band edges over many further k-points): 7 s on 16 vCPUs (AMD EPYC).", "Together these used 5.5 vCPU-minutes."]}}